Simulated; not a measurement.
{"formula": "Cs2PtBr6", "space_group": "Fm-3m", "property": "effective masses", "method": {"name": "r²SCAN+rVV10 without spin–orbit coupling or phonons, as the bare bands' conductivity masses, averaged over each edge's carriers at 300 K", "program": "The DFT code and BoltzTraP2 26.3.1", "known_error": "In our tests against HSE06 with spin–orbit coupling, r²SCAN's mean masses were 8% off for the electrons of 12 semiconductors and 13% off for the holes of nine, which were mostly too light."}, "notes": ["The distance to the next band is the least at one k-point, among the states within 0.1 eV of the edge.", "Spin–orbit coupling on its heavy atoms can change the masses markedly.", "Spin–orbit coupling splits a degenerate valence top, and in our tests on nine cubic crystals made the holes' density-of-states mass 1.8 times lighter.", "The remaining notes are on the crystal's structure and ground state.", "In our tests on compounds of Rh, Ir, Pd, Pt or Au with oxygen or a halogen, the gap in r²SCAN+rVV10 was typically 30 to 50% narrower than HSE06's, which may itself be too wide."], "structure": {"cell": {"a": 10.586}, "sites": [["Cs", "8c", 0.25, 0.25, 0.25], ["Pt", "4a", 0, 0, 0], ["Br", "24e", 0.2353, 0, 0]], "relaxed_in": "r²SCAN+rVV10", "starting_structure": "a calculated one from the Materials Project"}, "values": {"electron_mass_mₑ": 0.57, "electron_density_of_states_mass_mₑ": 1.1, "effective_density_of_conduction_states_at_300_K_per_cm3": 3.1e+19, "conduction_bottom_at": "X", "distance_to_the_next_conduction_band_eV": 0.9, "hole_mass_mₑ": 1.7, "hole_density_of_states_mass_mₑ": 6.3, "effective_density_of_valence_states_at_300_K_per_cm3": 4e+20, "valence_top_at": "Γ", "distance_to_the_next_valence_band_eV": 0.0}, "ground_state": {"method": "r²SCAN+rVV10", "program": "dft", "energy_above_hull_meV_per_atom": 0, "magnetic_order": "none"}, "notes_on_the_results": {"notes": ["Three bands meet at the valence top."]}, "run_times": {"this_property": ["r²SCAN+rVV10 single point with band energies (9 atoms, 3×3×3 k-mesh, bands at 16 k-points): 7 s on 4 vCPUs (AMD EPYC).", "r²SCAN+rVV10 single point with band energies, 4 runs (9 atoms, 3×3×3 k-mesh): from 8 s (bands at 88 k-points) to 13 s (bands at 320 k-points) on 16 vCPUs (AMD EPYC), summing to 39 s.", "BoltzTraP2, band interpolation and Boltzmann transport (9 atoms, 8 bands, 211 irreducible k-points): 8 s on 4 vCPUs (AMD EPYC).", "Together these used 11 vCPU-minutes."]}}